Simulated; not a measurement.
{"formula": "La3Pd5Si", "space_group": "Imma", "property": "surface energy and work function", "of": {"face": "(0 1 1)", "terminations": ["La, with 2 Pd at 0.48 Å beneath it as cut", "LaSi, with LaPd2 at 0.28 Å beneath it as cut"]}, "method": {"name": "r²SCAN on a slab", "program": "dft", "known_error": "In our r²SCAN tests, work functions were 0.2 eV too low on average and up to 0.7 (37 faces of 16 crystals), and five elements' mean surface energies within 21% of measurement; compounds' are untested."}, "notes": ["The surface stress is rough: in our test on one face of a metal, it went from 0.8 to 1.9 N/m with the mesh and the thickness.", "The cut breaks 24.5 La–Pd (2.98 to 3.48 Å), 8.8 La–La (3.77 to 4.02 Å), 7.0 Pd–Pd (2.98 to 3.07 Å), 3.5 Pd–Si (2.51 Å) and 1.8 La–Si (3.12 Å) bonds per nm², for the two new faces together.", "The slab's two sides differ, so its energy and stress are their means, and any pair of numbers is in the order of the terminations.", "The slab is bare and stoichiometric. A learned potential (PET-OMat) chose its cut and starting positions, from which r²SCAN relaxed it, with its middle held. A reconstruction may have been missed, and no other thickness was tried."], "values": {"mean_surface_energy_J_per_m2": 1.24, "work_function_eV": [3.15, 3.01], "mean_tensile_surface_stress_averaged_over_directions_N_per_m": 1.4, "outer_atoms_move_out_from_slab_middle_A": [{"La": -0.2}, {"Si": 0.0, "La": -0.13}]}, "structure": {"cell": {"a": 7.476, "b": 13.204, "c": 7.683}, "sites": [["La", "4e", 0, 0.25, 0.6321], ["La", "8h", 0, 0.0489, 0.2693], ["Pd", "4c", 0.25, 0.25, 0.25], ["Pd", "16j", 0.1975, 0.1082, 0.9373], ["Si", "4e", 0, 0.25, 0.0378]], "relaxed_in": "r²SCAN", "starting_structure": "a calculated one from the Materials Project", "slab": {"atoms": 36, "thickness_A": 13.3, "surface_cell": {"a": 7.48, "b": 8.5, "gamma": 63.9}}}, "ground_state": {"method": "r²SCAN", "program": "dft", "energy_above_hull_meV_per_atom": 0, "magnetic_order": "none"}, "notes_on_the_results": {"notes": ["Another cut of this face gives 1.24 J/m², as the mean of its two sides.", "Another cut of this face gives 1.23 J/m²."]}, "run_times": {"this_property": ["The learned potential PET-OMat, first guess at the structure, which DFT may not use (18 atoms): 7 s on 4 vCPUs (Intel Xeon).", "The learned potential PET-OMat, screening and relaxations of candidate slabs, 3 runs (at most 112 atoms): from 75 s (1 face) to 10 min (13 faces) on 16 vCPUs (AMD EPYC), summing to 13 min.", "r²SCAN relaxation in a fixed cell, 7 runs (cell with vacuum): from 43 s (36 atoms, 25 k-points, 5 steps) to 3.4 min (72 atoms, 15 k-points, 6 steps) on 16 vCPUs (AMD EPYC), summing to 12 min.", "r²SCAN single point, 12 runs: from 46 s (18 atoms, 637 k-points) to 4.8 min (36 atoms, 320 k-points) on 16 vCPUs, summing to 25 min.", "Together these used 13 vCPU-hours.", "These runs were for 7 cuts of its faces together."]}}